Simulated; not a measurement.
{"series": "cyclo[CH2CH2CH2CH2CH2CH2]*, on the clean faces of conductors", "what_changes": "the face", "about": "These values are gathered from the members' own records, and the series may have further members that aren't given here. A pair of members is compared in the methods that have both. The methods disagree on it if two put it in opposite orders, each by more than any stated margin, and it's otherwise too close to tell if one is within that margin. Signs are counted likewise. A percentage is null where the mean size is within the margin. Agreement between methods doesn't show that they're right.", "quantities": [{"quantity": "the energy of cyclo[CH2CH2CH2CH2CH2CH2](g) → cyclo[CH2CH2CH2CH2CH2CH2]*, in eV", "methods_and_checks": ["Plane-wave PAW DFT. rev-vdW-DF2 made the structures and vibrations, from starts that learned potentials proposed, and r²SCAN+rVV10, optB88-vdW and RPBE are single points on those structures. optB88-vdW is close kin to rev-vdW-DF2, so their agreement shows little, and RPBE has no dispersion, so it binds large fragments too weakly. A star marks what is adsorbed. Each fragment is alone in its cell on a clean face, where a film that grows is crowded and rough. Energies are electronic, with no zero-point energy unless they say so. Against 9 binding energies of H, O and small molecules on Ru, Rh and Ir, derived from measurements, the mean absolute error was 0.33 eV (29% of the mean size) in rev-vdW-DF2, 0.49 (43%) in r²SCAN+rVV10, 0.33 (29%) in optB88-vdW and 0.29 (25%) in RPBE. In rev-vdW-DF2, all of them were too strong. RPBE's error is mostly that of NH₃ and two alkanes, which it binds too weakly or not at all. In rev-vdW-DF2, 7 differences between them of over 0.2 eV (0.61 on average) were 25% off, and 100% had the right sign. So rev-vdW-DF2 missed our pass mark (0.2 eV and 25%, with differences under 50% off and 85% right in sign). Trends between faces are barely tested. No measured case had a halogen, a precursor or a large ligand, or was on Mo or a compound."], "members": [{"member": "Al₃Ti(110)", "rev-vdW-DF2": -0.41, "r²SCAN+rVV10": -0.39, "optB88-vdW": -0.5, "RPBE": 0.18}, {"member": "C49-TiSi₂(021)", "rev-vdW-DF2": -0.4, "r²SCAN+rVV10": -0.39, "optB88-vdW": -0.51, "RPBE": 0.24}, {"member": "C54-TiSi₂(111)", "rev-vdW-DF2": -0.43, "r²SCAN+rVV10": -0.43, "optB88-vdW": -0.54, "RPBE": 0.26}, {"member": "C54-TiSi₂(131)", "rev-vdW-DF2": -0.82, "r²SCAN+rVV10": -0.87, "optB88-vdW": -0.9, "RPBE": 0.05}, {"member": "Co(0001)", "rev-vdW-DF2": -0.58, "r²SCAN+rVV10": -0.69, "optB88-vdW": -0.69, "RPBE": 0.38}, {"member": "CsCl-type RuSi(110)", "rev-vdW-DF2": -0.56, "r²SCAN+rVV10": -0.65, "optB88-vdW": -0.64, "RPBE": 0.38}, {"member": "Cu(111)", "rev-vdW-DF2": -0.5, "r²SCAN+rVV10": -0.64, "optB88-vdW": -0.61, "RPBE": 0.37}, {"member": "Ir(100)", "rev-vdW-DF2": -0.73, "r²SCAN+rVV10": -0.92, "optB88-vdW": -0.81, "RPBE": 0.35}, {"member": "Ir(111)", "rev-vdW-DF2": -0.71, "r²SCAN+rVV10": -0.91, "optB88-vdW": -0.79, "RPBE": 0.43}, {"member": "Ir(211)", "rev-vdW-DF2": -0.83, "r²SCAN+rVV10": -1.05, "optB88-vdW": -0.91, "RPBE": 0.16}, {"member": "Mo(110)", "rev-vdW-DF2": -0.63, "r²SCAN+rVV10": -0.74, "optB88-vdW": -0.72, "RPBE": 0.35}, {"member": "Mo(111)", "rev-vdW-DF2": -0.6, "r²SCAN+rVV10": -0.75, "optB88-vdW": -0.68, "RPBE": 0.3}, {"member": "Mo(321)", "rev-vdW-DF2": -0.7, "r²SCAN+rVV10": -0.85, "optB88-vdW": -0.77, "RPBE": 0.27}, {"member": "Mo₃Si(110)", "rev-vdW-DF2": -0.53, "r²SCAN+rVV10": -0.56, "optB88-vdW": -0.63, "RPBE": 0.28}, {"member": "Mo₅Si₃(110)", "rev-vdW-DF2": -0.49, "r²SCAN+rVV10": -0.52, "optB88-vdW": -0.61, "RPBE": 0.27}, {"member": "Ni(111)", "rev-vdW-DF2": -0.6, "r²SCAN+rVV10": -0.73, "optB88-vdW": -0.72, "RPBE": 0.37}, {"member": "Pt(111)", "rev-vdW-DF2": -0.76, "r²SCAN+rVV10": -0.94, "optB88-vdW": -0.86, "RPBE": 0.33}, {"member": "Rh(100)", "rev-vdW-DF2": -0.73, "r²SCAN+rVV10": -0.93, "optB88-vdW": -0.84, "RPBE": 0.32}, {"member": "Rh(111)", "rev-vdW-DF2": -0.73, "r²SCAN+rVV10": -0.93, "optB88-vdW": -0.83, "RPBE": 0.38}, {"member": "Rh(211)", "rev-vdW-DF2": -0.79, "r²SCAN+rVV10": -0.99, "optB88-vdW": -0.9, "RPBE": 0.36}, {"member": "Ru(0001)", "rev-vdW-DF2": -0.71, "r²SCAN+rVV10": -0.9, "optB88-vdW": -0.79, "RPBE": 0.42}, {"member": "Ru(10-11)", "rev-vdW-DF2": -0.73, "r²SCAN+rVV10": -0.89, "optB88-vdW": -0.83, "RPBE": 0.28}, {"member": "Ru(10-15)", "rev-vdW-DF2": -0.83, "r²SCAN+rVV10": -1.05, "optB88-vdW": -0.89, "RPBE": 0.26}, {"member": "RuAl(100)", "rev-vdW-DF2": -0.43, "r²SCAN+rVV10": -0.42, "optB88-vdW": -0.52, "RPBE": 0.17}, {"member": "RuAl(110)", "rev-vdW-DF2": -0.75, "r²SCAN+rVV10": -0.84, "optB88-vdW": -0.83, "RPBE": 0.21}, {"member": "TiN(100)", "rev-vdW-DF2": -0.47, "r²SCAN+rVV10": -0.57, "optB88-vdW": -0.61, "RPBE": 0.28}, {"member": "TiSi(210)", "rev-vdW-DF2": -0.6, "r²SCAN+rVV10": -0.63, "optB88-vdW": -0.69, "RPBE": 0.23}, {"member": "Ti₅Si₃(0001)", "note": "It has no spin in r²SCAN+rVV10, which would make the slab a stronger magnet. Its energy includes rev-vdW-DF2's change with spin less the clean slab's, of -0.02 eV. It had the program's warning on its electronic state: unconfirmed state.", "rev-vdW-DF2": -0.7, "r²SCAN+rVV10": -0.72, "optB88-vdW": -0.78, "RPBE": 0.27}, {"member": "W(110)", "rev-vdW-DF2": -0.64, "r²SCAN+rVV10": -0.77, "optB88-vdW": -0.72, "RPBE": 0.36}, {"member": "hexagonal MoSi₂(10-11)", "rev-vdW-DF2": -0.48, "r²SCAN+rVV10": -0.47, "optB88-vdW": -0.59, "RPBE": 0.25}, {"member": "tetragonal MoSi₂(110)", "rev-vdW-DF2": -0.67, "r²SCAN+rVV10": -0.71, "optB88-vdW": -0.75, "RPBE": 0.22}, {"member": "tetragonal MoSi₂(112)", "rev-vdW-DF2": -0.46, "r²SCAN+rVV10": -0.46, "optB88-vdW": -0.57, "RPBE": 0.24}, {"member": "tetragonal WSi₂(112)", "rev-vdW-DF2": -0.46, "r²SCAN+rVV10": -0.47, "optB88-vdW": -0.57, "RPBE": 0.25}, {"member": "β-Mo₂N(001)", "rev-vdW-DF2": -0.68, "r²SCAN+rVV10": -0.82, "optB88-vdW": -0.79, "RPBE": 0.39}, {"member": "γ-TiAl(110)", "rev-vdW-DF2": -0.39, "r²SCAN+rVV10": -0.37, "optB88-vdW": -0.48, "RPBE": 0.17}], "agreement": {"margin": 0.05, "all methods but RPBE": {"on_each_member's_sign": {"agree": 35, "disagree": 0}, "on_each_pair's_order": {"agree": 435, "disagree": 3, "too_close_to_tell": 157}}, "all methods": {"on_each_member's_sign": {"agree": 0, "disagree": 34, "too_close_to_tell": 1}, "on_each_pair's_order": {"agree": 89, "disagree": 245, "too_close_to_tell": 261}}, "r²SCAN+rVV10 against rev-vdW-DF2": {"on_each_member's_sign": {"agree": 35, "disagree": 0}, "on_each_pair's_order": {"agree": 446, "disagree": 3, "too_close_to_tell": 146}, "mean_difference": -0.0983, "mean_absolute_difference_as_percent_of_the_mean_size": 16.6, "mean_absolute_difference_in_changes_between_members_as_percent_of_their_mean_size": 59.6}, "optB88-vdW against rev-vdW-DF2": {"on_each_member's_sign": {"agree": 35, "disagree": 0}, "on_each_pair's_order": {"agree": 453, "disagree": 0, "too_close_to_tell": 142}, "mean_difference": -0.0954, "mean_absolute_difference_as_percent_of_the_mean_size": 15.5, "mean_absolute_difference_in_changes_between_members_as_percent_of_their_mean_size": 12.1}, "RPBE against rev-vdW-DF2": {"on_each_member's_sign": {"agree": 0, "disagree": 34, "too_close_to_tell": 1}, "on_each_pair's_order": {"agree": 114, "disagree": 202, "too_close_to_tell": 279}, "mean_difference": 0.902, "mean_absolute_difference_as_percent_of_the_mean_size": 146.6, "mean_absolute_difference_in_changes_between_members_as_percent_of_their_mean_size": 125.1}}}]}